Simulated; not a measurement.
{"formula": "Sr2Ag3AuGa4", "space_group": "P-4m2", "property": "optical response and colour of a metal", "method": {"name": "r²SCAN", "program": "dft", "known_error": "In our tests on 21 metals, its reflectance near 633 nm missed the measured one by 4 percentage points in the median, but by 19 to 28 in copper, TiN and AuAl₂, and in an earlier test by 38 in VN."}, "notes": ["The spectrum is that of independent particles, without local fields or spin–orbit coupling. The free electrons' damping isn't calculated, but taken as 0.1 eV. The transitions between bands are smeared by 0.1 eV, and their lifetimes, which would smooth peaks and dips, are left out.", "A reflectance is a flat surface's at normal incidence, and the colour is that of its mirror reflection in daylight. They and ε are means over polarisations. The film is free-standing and has that mean ε, and the sunlight is AM1.5G. The sphere is far smaller than the wavelength, and a value for a range is a mean over photon energy.", "r²SCAN puts the filled d bands of Ag too high, so any transitions from them begin too low, in a true metal by some tenths of an eV.", "The lowest plasmon is taken as the first energy at which ε₁ rises through zero with an ε₂ under 2, or under 5 if that zero is sharp. The strongest peak of energy loss can lie far higher. Over 8 eV ε₁ often grazes zero, so the plasmon can be many eV wide, and another zero could have counted. Its energy hasn't been tested against measurement."], "values": {"unscreened_plasma_energy_of_free_electrons_eV": 5.3, "least_unscreened_plasma_energy_over_polarisations_eV": 3.24, "polarisation_of_plasmon_and_onset": "across c", "lowest_plasmon_eV": 11.48, "interband_onset_eV": null, "reflectance_percent": {"450 nm": 65, "550 nm": 73, "633 nm": 75, "650 nm": 75}, "permittivity_at_633_nm": {"ε1": -15, "ε2": 12}, "interband_ε2": {"0.5 eV": 110, "0.75 eV": 42, "1 eV": 34, "1.25 eV": 27, "1.5 eV": 22, "2 eV": 11, "3 eV": 4.3, "5 eV": 5.3}, "plasmonic_quality_−ε1/ε2_at_633_nm": 1.2, "colour_CIELAB": {"L*": 88, "a*": -2, "b*": 6, "C*": 6}, "sunlight_absorbed_by_an_opaque_piece_percent": 27, "daylight_through_a_10_nm_film_percent": 35, "width_of_hyperbolic_range_eV": 0.0, "absorption_of_a_small_sphere_in_water_um2_per_um3": {"400 to 700 nm": 30, "700 to 1350 nm": 3.8}, "mean_interband_ε2_from_800_to_2500_nm": 39}, "structure": {"cell": {"a": 4.478, "c": 10.829}, "sites": [["Sr", "2g", 0, 0.5, 0.2498], ["Ag", "1a", 0, 0, 0], ["Ag", "2g", 0, 0.5, 0.6332], ["Au", "1b", 0.5, 0.5, 0], ["Ga", "1c", 0.5, 0.5, 0.5], ["Ga", "1d", 0, 0, 0.5], ["Ga", "2g", 0, 0.5, 0.8749]], "relaxed_in": "r²SCAN", "starting_structure": "a calculated one from the Alexandria database"}, "ground_state": {"method": "r²SCAN", "program": "dft", "energy_above_hull_meV_per_atom": 54, "magnetic_order": "none"}, "notes_on_the_results": {"notes": ["The free electrons' plasma energy is 5.30 eV (6.1 across c and 3.2 along c). The plasmon is given for light polarised across c, where the crystal conducts best. With the transitions between bands, the lowest plasmon lies at 11.48 eV, where that polarisation's ε₁ rises through zero and ε₂, with the free electrons' part, is 1.0.", "Up to 8 eV, the mean ε₂ of the transitions between bands has a local peak of 6.0 at 4.6 eV. For light polarised across c, the ε₂ of the transitions between bands is already over 1 at 0.3 eV, the lowest energy that is looked at, so no onset is given. A clear window, in which it stays under 1 just above the plasmon, is looked for only where the plasmon lies under 5 eV.", "At 633 nm, depending on the polarisation, it reflects 76% across c and 73% along c, a contrast of 3 points.", "Between 0.5 and 5 eV, a small sphere of it in water absorbs with its most prominent peak at 3.36 eV, where its cross-section for each volume is 77 μm² per μm³ and ε is −3.4 + 3.9i for the polarisation that absorbs most. The sphere's plasmon needs ε₁ near −3.5 and a small ε₂.", "From 3.33 eV to 4.53 eV, ε₁ is negative for one polarisation and positive for another, and that is the widest of several such stretches. But to count as hyperbolic it has to be larger in size than ε₂ in both, and no such range is 0.05 eV wide. Within that stretch it comes nearest at 3.61 eV, where ε is −1.7 + 4.1i across c and 2.0 + 4.8i along c."]}, "run_times": {"this_property": ["r²SCAN single point with independent-particle optics (10 atoms, 294 k-points, 147-point k-mesh for the optics, 150 bands, k·p interpolation between the k-points): 92 s on 4 vCPUs (AMD EPYC)."]}}